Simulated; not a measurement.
{"material": "amorphous Sb₃₈Ge₂₀Te₂₃Se₁₉", "nominal_atomic_percent": {"Ge": 20.0, "Sb": 38.0, "Se": 19.0, "Te": 23.0}, "how_its_cells_were_made": "A learned potential (a NEP) cooled 6 melts of about 100 atoms (starting temperature 1200 K) at 0.7 to 2.1 K/ps, under 0.3 GPa, and another, PET-MAD, annealed them. VASP, in r²SCAN+rVV10 without spin, then relaxed each glass's atoms and volume at 0 K. The melts were cooled under a load, which was chosen to bring six trial glasses near their measured densities. So fast a quench leaves more disorder than a real glass has, and the composition may really crystallise or unmix.", "cell": "Number 5 of 6. One cell's values scatter about the glass's.", "atoms_in_the_cell": {"Ge": 20, "Sb": 38, "Se": 19, "Te": 23}, "structure": {"method": "A learned potential's quench, last relaxed in r²SCAN+rVV10 by our DFT code.", "cubic_cell_side_angstrom": 14.632, "positions_angstrom": {"Ge": [[0.9, 1.42, 8.39], [3.7, 3.79, 2.51], [4.44, 7.38, 12.56], [12.6, 6.49, 8.12], [13.29, 10.41, 10.97], [10.28, 8.41, 10.46], [7.94, 8.42, 6.66], [1.36, 7.97, 3.9], [5.73, 9.81, 3.45], [14.27, 12.2, 9.41], [8.37, 5.68, 8.78], [12.83, 9.71, 0.97], [2.5, 11.64, 4.4], [0.03, 3.61, 9.24], [7.11, 11.84, 6.18], [3.96, 9.81, 5.21], [2.58, 3.0, 5.55], [11.42, 8.89, 2.85], [2.65, 10.14, 10.78], [12.14, 9.62, 13.15]], "Sb": [[7.79, 11.92, 13.46], [9.71, 11.15, 6.03], [12.34, 8.81, 5.37], [10.45, 1.32, 0.64], [3.86, 7.17, 1.99], [1.28, 1.45, 12.54], [4.71, 13.44, 10.6], [8.0, 0.59, 3.73], [10.85, 6.34, 2.28], [7.42, 14.03, 7.69], [8.9, 12.35, 9.52], [9.54, 10.79, 3.15], [11.79, 14.59, 13.0], [13.63, 12.25, 1.18], [0.04, 4.13, 11.95], [8.81, 13.65, 1.48], [9.09, 14.19, 11.73], [6.97, 2.18, 9.36], [3.67, 4.74, 9.2], [6.58, 11.27, 10.89], [6.69, 6.73, 1.33], [13.16, 7.04, 13.03], [9.74, 1.82, 9.93], [3.44, 11.88, 12.76], [13.88, 1.94, 6.02], [5.06, 3.21, 13.36], [13.65, 5.53, 2.54], [6.67, 4.4, 5.28], [3.55, 9.05, 14.48], [12.02, 0.25, 7.69], [9.68, 14.11, 5.86], [9.65, 4.12, 11.67], [6.32, 0.83, 11.94], [4.18, 0.1, 3.52], [9.52, 3.03, 3.4], [6.26, 9.58, 0.77], [12.65, 3.42, 0.21], [2.51, 13.92, 5.82]], "Se": [[14.01, 6.7, 4.95], [1.4, 5.25, 8.11], [11.64, 9.87, 9.2], [11.58, 12.25, 14.11], [2.27, 1.96, 3.12], [11.49, 6.36, 10.44], [3.48, 5.12, 4.49], [2.6, 5.16, 0.89], [2.6, 8.09, 6.03], [10.91, 6.19, 14.32], [3.16, 1.78, 14.34], [7.59, 8.47, 4.11], [9.83, 9.34, 12.59], [12.22, 3.01, 12.21], [6.89, 4.55, 10.57], [12.5, 3.99, 8.25], [8.09, 8.04, 9.66], [6.47, 6.28, 7.19], [6.2, 12.19, 3.99]], "Te": [[14.24, 1.07, 0.23], [4.4, 8.27, 10.1], [5.13, 2.24, 6.21], [0.21, 10.51, 3.99], [8.55, 2.91, 13.99], [6.06, 3.19, 1.61], [10.46, 6.78, 6.23], [3.01, 12.57, 2.02], [6.83, 6.54, 13.17], [0.73, 12.42, 12.97], [6.19, 13.85, 0.09], [9.1, 3.23, 6.26], [11.56, 12.91, 3.15], [0.56, 8.56, 10.97], [3.19, 1.94, 9.77], [13.92, 0.12, 10.18], [13.25, 12.46, 7.0], [5.45, 10.18, 7.33], [0.15, 14.45, 4.41], [2.06, 11.56, 8.65], [0.02, 7.79, 0.77], [12.34, 2.71, 3.57], [3.02, 5.15, 11.97]]}}, "density": {"method": "The volume that VASP's r²SCAN+rVV10 gave after the learned potential's quench.", "known_error": "It was about 4% under the measured density in 32 chalcogenide glasses and films.", "g_per_cm3": 5.57}, "thermal_conductivity": {"method": "Calculated by the harmonic theory of Allen and Feldman, in r²SCAN+rVV10 without spin, by our plane-wave PAW DFT code. That relaxed the cell's atoms again at its volume, to 0.003 eV/Å, and found its force constants by perturbation theory, at 300 eV and Γ. They were interpolated to 4×4×4 wavevectors. The long-ranged forces of the Born charges are left out in this cell, where the filled and empty levels at that k-point, which may be a defect's, lie within 0.5 eV, and the levels there are smeared by 0.05 eV. A mode's diffusivity sums its couplings to the others by the heat flux, and we gave that sum's delta function a Gaussian's standard deviation of 0.32 meV, which is four spacings of the lower half of the modes. The modes have Bose–Einstein statistics, and the structure is frozen at every temperature. Anharmonicity, the long free paths of sound waves, any electrons' heat and a film's interfaces are left out.", "known_error": "It usually reads low, and it failed its check on changes. For about 35 chalcogenide glasses and films at room temperature, it gave a median of about 0.75 of the measured value, and 0.6 to 1.15 for eight in ten. Most bulk selenides read about 0.7, as did Ge₂Sb₂Te₅, the best-measured film, while one laboratory's films and two Te-rich glasses mostly read high. It followed the changes among bulk Ge–Ga–Se glasses, but among like tellurides it did worse than assuming none. Other temperatures are unchecked, and many such glasses soften or crystallise below 600 K.", "at_300_k_w_per_m_k": 0.157, "along_x_y_and_z_at_300_k_w_per_m_k": [0.145, 0.169, 0.157], "by_temperature_w_per_m_k": {"100 K": 0.146, "150 K": 0.153, "200 K": 0.155, "250 K": 0.156, "300 K": 0.157, "400 K": 0.158, "500 K": 0.158, "600 K": 0.158}}, "notes_on_the_results": {"remarks": ["1 of the 6 melts showed Bragg peaks at first, and ended amorphous only when cooled again, faster."]}, "run_times": ["r²SCAN+rVV10 relaxation, perturbation theory and Allen–Feldman sums in our DFT code (100 atoms): 1,139 s on 16 vCPUs (AMD EPYC)."]}